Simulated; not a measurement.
{"formula": "MnBr2·4H2O", "space_group": "P2_1/c", "property": "effective masses", "method": {"name": "r²SCAN+U+rVV10 without spin–orbit coupling or phonons, as the bare bands' conductivity masses, averaged over each edge's carriers at 300 K", "program": "The DFT code and BoltzTraP2 26.3.1", "known_error": "We have no test on magnets or on crystals of molecules or on bands as narrow as its holes', whose masses depend strongly on the functional and the U, and whose real carriers often hop as small polarons."}, "notes": ["A carrier's mass is the harmonic mean over directions.", "The distance to the next band is the least at one k-point, among the states within 0.1 eV of the edge.", "The moments are held in their order, which a real crystal may have lost at 300 K. Another order, even of nearly the same energy, can halve or double a heavy mass.", "Values are capped at 50 mₑ. A heavier mass is only rough, and the interpolation's noise can make it far too light.", "These masses can depend strongly on the U, and with the same U two codes differed by a quarter in one of our tests. Real carriers in such a crystal may hop as small polarons, which are left out.", "Coordinates of k are in the reciprocal axes of the conventional cell.", "The remaining notes are on the crystal's structure and ground state.", "In our tests on oxides of divalent Mn or Ni, the gap in r²SCAN with a U was mostly too narrow, by up to 1.8 eV.", "r²SCAN+U+rVV10 can choose the wrong magnetic order, or give one to a crystal that really has none."], "caution": "The crystal's structure or ground state is in some doubt; see the notes after the results.", "values": {"electron_mass_mₑ": 0.38, "electron_masses_by_direction_mₑ": {"at 14° from the normal to the ab plane": 0.36, "across that direction": 0.39}, "electron_density_of_states_mass_mₑ": 0.37, "effective_density_of_conduction_states_at_300_K_per_cm3": 5.8e+18, "conduction_bottom_at": "Γ", "distance_to_the_next_conduction_band_of_its_spin_eV": 0.79, "hole_mass_mₑ": "over 50", "hole_masses_by_direction_mₑ": {"along b": 25, "at 17° from the normal to the bc plane": "over 50", "at 17° from c": "over 50"}, "hole_density_of_states_mass_mₑ": 17, "effective_density_of_valence_states_at_300_K_per_cm3": 1.8e+21, "valence_top_at": "zone-boundary point k = (0.5, 0, 0)", "distance_to_the_next_valence_band_of_its_spin_eV": 0.0}, "structure": {"cell": {"a": 6.191, "b": 9.552, "c": 12.159, "beta": 110.38}, "sites": [["Mn", "4e", 0.2524, 0.1602, 0.2384], ["O", "4e", 0.0414, 0.6134, 0.1994], ["O", "4e", 0.1681, 0.5326, 0.6402], ["O", "4e", 0.4769, 0.7235, 0.3309], ["O", "4e", 0.4875, 0.0211, 0.3666], ["H", "4e", 0.0089, 0.6495, 0.1195], ["H", "4e", 0.0134, 0.5696, 0.6024], ["H", "4e", 0.0617, 0.513, 0.1906], ["H", "4e", 0.2714, 0.5786, 0.6068], ["H", "4e", 0.3209, 0.6878, 0.2888], ["H", "4e", 0.3795, 0.5463, 0.0658], ["H", "4e", 0.4881, 0.1956, 0.087], ["H", "4e", 0.4904, 0.5798, 0.8539], ["Br", "4e", 0.0363, 0.6902, 0.9375], ["Br", "4e", 0.3549, 0.1349, 0.8923]], "relaxed_in": "r²SCAN+U+rVV10 (U = 1.7 eV on Mn)", "starting_structure": "a calculated one from the Materials Project"}, "ground_state": {"method": "r²SCAN+U+rVV10", "program": "dft", "energy_above_hull_meV_per_atom": 0, "magnetic_order": "antiferromagnetic", "kind_of_order_is_decided_in_this_method": false}, "notes_on_the_results": {"notes": ["Holes, whose edge lies at the zone-boundary point k = (0.5, 0, 0): 24.6 mₑ along b, 120 at 17° from the normal to the bc plane and 170 at 17° from c, with a harmonic mean of 55. Their density-of-states mass, with all bands and valleys, is 17.0 mₑ. At the edge's own wavevector, the next band of its spin lies 0.03 eV lower. Among the states within 0.1 eV of the edge, that vertical distance falls to zero.", "The remaining notes are on the crystal's structure and ground state.", "The magnetic order is undecided, since the lowest states are too close to rank with confidence.", "The gap depends on the order: in r²SCAN+U+rVV10 and on the same k-points, another state, with a net moment of 2.5 μB per formula unit, has a gap that is 0.22 eV narrower."]}, "run_times": {"this_property": ["r²SCAN+U+rVV10 single point with band energies, 6 runs (60 atoms, 60 k-points, spin-polarised): from 2.1 min (bands at 46 k-points) to 7.1 min (bands at 320 k-points) on 16 vCPUs (Intel Xeon), summing to 25 min.", "BoltzTraP2, band interpolation and Boltzmann transport (60 atoms, 10 bands, 270 irreducible k-points): 12 s on 4 vCPUs (AMD EPYC).", "Together these used 6.7 vCPU-hours."]}}